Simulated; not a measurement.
{"formula": "C19H16ClNO", "space_group": "P-1", "property": "Bader charges", "method": {"name": "r²SCAN+rVV10, with Bader's analysis of the density", "program": "our DFT code", "known_error": "In our tests on over 100 crystals, our DFT code's and VASP's mean charges of an element differed by 0.01 e in the median, and by about 0.3 e at most, in perchlorates, where our DFT code's match a calculation with all the electrons."}, "notes": ["Sites are numbered by element in the order of the structure's list, and are given only where an element's atoms differ by 0.05 e or more.", "A Bader charge is not an oxidation state: in a salt it's usually smaller, and in an alloy it also counts how the atoms share the space.", "Our own script averages the atoms' charges, and gives any maximum of the density on a bond between two like atoms of a non-metal or metalloid to those atoms.", "The remaining notes are on the crystal's structure and ground state.", "In a crystal of molecules, the gap in r²SCAN+rVV10 was typically 35 to 45% narrower than by G₀W₀ in our tests."], "values": {"mean_charges_e": {"C": 0.1, "H": 0.06, "O": -1.16, "N": -1.29, "Cl": -0.26}, "charges_of_unlike_sites_e": {"C1": 0.01, "C2": 0.03, "C3": 0.01, "C4": 0.0, "C5": 0.45, "C6": 0.43, "C7": 0.69, "C8": -0.04, "C9": 0.55, "C10": 0.01, "C11": -0.02, "C12": -0.03, "C13": -0.02, "C14": -0.05, "C15": -0.03, "C16": -0.01, "C17": -0.05, "C18": -0.05, "C19": -0.04, "H1": 0.07, "H2": 0.04, "H3": 0.04, "H4": 0.07, "H5": 0.03, "H6": 0.07, "H7": 0.01, "H8": 0.03, "H9": 0.06, "H10": 0.05, "H11": 0.12, "H12": 0.06, "H13": 0.06, "H14": 0.09, "H15": 0.04, "H16": 0.05}, "mean_basin_volumes_Å3": {"C": 10.2, "H": 6.4, "O": 14.2, "N": 15.8, "Cl": 30.3}}, "structure": {"cell": {"a": 7.753, "b": 8.457, "c": 11.584, "alpha": 75.48, "beta": 80.02, "gamma": 83.1}, "sites": [["C", "2i", 0.0187, 0.3346, 0.1328], ["C", "2i", 0.0421, 0.748, 0.9394], ["C", "2i", 0.0619, 0.2157, 0.9588], ["C", "2i", 0.0718, 0.0473, 0.6454], ["C", "2i", 0.1506, 0.2023, 0.6431], ["C", "2i", 0.1898, 0.3852, 0.1022], ["C", "2i", 0.217, 0.4323, 0.2856], ["C", "2i", 0.231, 0.2682, 0.9286], ["C", "2i", 0.2451, 0.4374, 0.4902], ["C", "2i", 0.2613, 0.5198, 0.3677], ["C", "2i", 0.2786, 0.5134, 0.5787], ["C", "2i", 0.2945, 0.3542, -0.0025], ["C", "2i", 0.3112, 0.6851, 0.3334], ["C", "2i", 0.323, 0.7813, 0.2137], ["C", "2i", 0.3283, 0.6703, 0.5455], ["C", "2i", 0.3433, 0.7608, 0.4243], ["C", "2i", 0.3622, 0.9423, 0.1858], ["C", "2i", 0.3833, 0.9262, 0.3925], ["C", "2i", 0.3922, 1.0164, 0.2756], ["H", "2i", 0.0113, 0.1492, 0.905], ["H", "2i", 0.0305, 0.9266, 0.4119], ["H", "2i", 0.0126, -0.0075, 0.737], ["H", "2i", 0.0671, 0.6362, 0.7898], ["H", "2i", 0.0549, 0.2852, 0.685], ["H", "2i", 0.1459, 0.3234, 0.3294], ["H", "2i", 0.171, 0.9581, 0.6148], ["H", "2i", 0.2667, 0.1764, 0.6887], ["H", "2i", 0.2705, 0.4464, 0.6719], ["H", "2i", 0.316, 0.2394, 0.8507], ["H", "2i", 0.3008, 0.7261, 0.1436], ["H", "2i", 0.3583, 0.7267, 0.6135], ["H", "2i", 0.3678, 1.0131, 0.0934], ["H", "2i", 0.4258, 0.3959, 0.9724], ["H", "2i", 0.4007, 0.9828, 0.4634], ["H", "2i", 0.4197, 0.1441, 0.2529], ["O", "2i", 0.2019, 0.2814, 0.5183], ["N", "2i", 0.2566, 0.4719, 0.1698], ["Cl", "2i", 0.2558, 0.8081, 0.9001]], "relaxed_in": "r²SCAN+rVV10", "starting_structure": "a measured one from the Crystallography Open Database"}, "ground_state": {"method": "r²SCAN+rVV10", "program": "our DFT code", "energy_above_hull_meV_per_atom": 224, "magnetic_order": "none"}, "notes_on_the_results": {"notes": ["The remaining notes are on the crystal's structure and ground state.", "Its volume ends 8% smaller than in the measured structure from which it began. The calculation leaves out thermal and zero-point expansion."]}, "run_times": {"this_property": ["Our DFT code, r²SCAN+rVV10 single point with Bader charges (76 atoms, 72 k-points): 89 s on 16 vCPUs (Intel Xeon)."]}}